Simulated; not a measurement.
{"formula": "C16H15N2O3P", "space_group": "P-1", "property": "band gap", "method": {"name": "HSE06, without phonons or spin–orbit coupling, but for the values that name the coupling", "program": "dft", "known_error": ""}, "notes": ["HSE06's band edges were sought on its k-mesh, at points where the ground state's bands lie at or near their edges, and where its own levels pointed to a narrower gap. So a place that symmetry doesn't fix is usually taken from those bands, and is only rough.", "Coordinates of k are in the reciprocal axes of the conventional cell."], "structure": {"cell": {"a": 6.841, "b": 9.445, "c": 11.901, "alpha": 77.49, "beta": 73.59, "gamma": 74.05}, "sites": [["C", "2i", 0.0457, 0.1296, 0.2766], ["C", "2i", 0.0157, 0.7647, 0.4076], ["C", "2i", 0.0522, 0.5159, 0.3132], ["C", "2i", 0.1078, 0.3589, 0.7063], ["C", "2i", 0.1228, 0.2329, 0.6575], ["C", "2i", 0.1443, 0.1347, 0.065], ["C", "2i", 0.0657, 0.834, 0.9369], ["C", "2i", 0.1997, 0.118, 0.1718], ["C", "2i", 0.1871, 0.5196, 0.3788], ["C", "2i", 0.1659, 0.8398, 0.7243], ["C", "2i", 0.2035, 0.4553, 0.8587], ["C", "2i", 0.2537, 0.3572, 0.777], ["C", "2i", 0.2202, 0.8206, 0.8322], ["C", "2i", 0.3437, 0.4461, 0.9261], ["C", "2i", 0.4469, 0.2548, 0.7668], ["C", "2i", 0.4244, 0.7456, 0.1616], ["H", "2i", 0.012, 0.8596, 0.446], ["H", "2i", 0.0912, 0.1125, 0.3595], ["H", "2i", 0.0705, 0.4138, 0.28], ["H", "2i", 0.0566, 0.5377, 0.8719], ["H", "2i", 0.1107, 0.8182, 1.0198], ["H", "2i", 0.24, 0.1315, 0.6708], ["H", "2i", 0.2646, 0.1232, -0.0164], ["H", "2i", 0.2684, 0.6446, 0.4783], ["H", "2i", 0.3142, 0.4273, 0.3973], ["H", "2i", 0.3631, 0.0944, 0.1741], ["H", "2i", 0.3086, 0.5225, 0.9892], ["H", "2i", 0.274, 0.8247, 0.1686], ["H", "2i", 0.3819, 0.0752, 0.4302], ["H", "2i", 0.3836, 0.793, 0.8349], ["H", "2i", 0.5011, 0.1788, 0.702], ["P", "2i", 0.36, 0.8179, 0.5866], ["O", "2i", 0.2929, 0.9422, 0.4914], ["O", "2i", 0.3886, 0.6627, 0.5611], ["O", "2i", 0.432, 0.1696, 0.3871], ["N", "2i", 0.1656, 0.6423, 0.4245], ["N", "2i", 0.4726, 0.6529, 0.0826]], "relaxed_in": "r²SCAN+rVV10", "starting_structure": "a measured one from the Crystallography Open Database"}, "values": {"band_gap_eV": 3.67, "gap_type": "indirect", "valence_top_at": "zone-boundary point k = (0.5, 0.5, 0)", "conduction_bottom_at": "zone-boundary point k = (0, 0.5, 0.5)", "least_direct_gap_eV": 3.71, "least_direct_gap_at": "near k = (0.08, 0.16, 0.41)", "band_gap_with_spin_orbit_eV": 3.67}, "ground_state": {"method": "r²SCAN+rVV10", "program": "dft", "energy_above_hull_meV_per_atom": 192, "band_gap_eV": 2.85, "magnetic_order": "none"}, "notes_on_the_results": {"notes": ["Spin–orbit coupling doesn't change the gap in r²SCAN on this structure, and so is taken not to change HSE06's.", "The remaining notes are on the crystal's structure and ground state.", "Its volume ends 7% smaller than in the measured structure from which it began. The calculation leaves out thermal and zero-point expansion."]}, "run_times": {"this_property": ["HSE06 single point with band energies (74 atoms, 18 k-points, bands at 8 k-points): 42 s on 32 vCPUs (Intel Xeon).", "r²SCAN single point, 2 runs (74 atoms): 10 s (18 k-points) and 52 s (72 k-points) on 16 vCPUs (Intel Xeon).", "r²SCAN single point with band energies, 3 runs (74 atoms, 18 k-points): from 17 s (bands at 30 k-points) to 28 s (bands at 67 k-points) on 16 vCPUs (Intel Xeon), summing to 71 s.", "r²SCAN+SOC single point with band energies (74 atoms, 18 k-points, with a search for the band edges over many further k-points): 36 s on 16 vCPUs (Intel Xeon).", "Together these used 67 vCPU-minutes.", "Of these, the runs added for a study of the band edges with spin–orbit coupling (methods run: r²SCAN, r²SCAN+SOC) used 45 vCPU-minutes.", "A calculation may also rest on runs that weren't added for it."]}}